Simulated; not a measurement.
{"formula": "Fe2P5O15", "space_group": "Pc", "property": "magnetic ground state among collinear orders", "method": {"name": "r²SCAN+U (U = 2.5 eV on Fe)", "program": "dft", "known_error": "On oxides and halides with a U in our tests, it told rightly whether a magnet has a net moment or is an antiferromagnet in 158 of 184, missed measured ordered moments by 0.3 μB on average, and gave an order to 10 of 11 that really have none. Its competing phases and elements may have used any of our builds. Put on one zero, their energies agreed within 0.13 meV per atom in nine of ten, but about one magnetic run in fifty ended in another state."}, "notes": ["The moments are spins alone, and a site's is that within a sphere whose radius is about 0.4 of its atom's shortest bond.", "A label such as Fe1 counts that element's sites, in the structure's order.", "In our tests on oxides, the gap in r²SCAN with a U missed measured ones by 0.5 eV on average, and was about as often too wide as too narrow."], "caution": "Some of these results are doubtful; see the notes after them.", "values": {"magnetic_order": "ferrimagnetic", "kind_of_order_is_decided_in_this_method": false, "net_moment_μB_per_formula_unit": 1.0, "magnetisation_T": 0.043, "site_moments_μB": {"Fe1": -3.4, "Fe2": 4.07, "O4": 0.04, "O5": 0.05, "O7": 0.08, "O13": 0.04, "O14": 0.07, "O15": 0.08}, "list_of_orders": [{"order": "spins opposed in all of the Fe1–Fe2 pairs at 3.64 Å, none at 4.81 Å, none of the Fe1–Fe1 pairs at 5.26 Å and all of the Fe1–Fe2 pairs at 5.71 Å", "energy_meV_per_magnetic_atom": -5.3}, {"order": "spins opposed in all of the Fe1–Fe2 pairs at 3.64 Å, all at 4.81 Å, all of the Fe1–Fe1 pairs at 5.26 Å and all of the Fe1–Fe2 pairs at 5.71 Å", "energy_meV_per_magnetic_atom": -5.0}, {"order": "spins opposed in all of the Fe1–Fe2 pairs at 3.64 Å, none at 4.81 Å, all of the Fe1–Fe1 pairs at 5.26 Å and all of the Fe1–Fe2 pairs at 5.71 Å", "energy_meV_per_magnetic_atom": -5.0}, {"order": "the ground state's order (spins opposed in all of the Fe1–Fe2 pairs at 3.64 Å, all at 4.81 Å, none of the Fe1–Fe1 pairs at 5.26 Å and all of the Fe1–Fe2 pairs at 5.71 Å)", "energy_meV_per_magnetic_atom": -5.0}, {"order": "parallel spins", "energy_meV_per_magnetic_atom": 0}]}, "structure": {"cell": {"a": 5.257, "b": 8.056, "c": 13.409, "beta": 106.85}, "sites": [["Fe", "2a", 0, 0.2091, 0], ["Fe", "2a", 0.1402, 0.2146, 0.4382], ["P", "2a", 0.0694, 0.4339, 0.2231], ["P", "2a", 0.4262, 0.3196, 0.8608], ["P", "2a", 0.5779, 0.0249, 0.3244], ["P", "2a", 0.563, -0.008, 0.6069], ["P", "2a", 0.7194, 0.3261, 0.5777], ["O", "2a", 0.133, 0.3284, 0.1436], ["O", "2a", 0.2184, 0.2873, 0.9129], ["O", "2a", 0.3062, 0.4363, 0.7615], ["O", "2a", 0.2756, 0.0311, 0.5511], ["O", "2a", 0.4013, 0.1275, 0.3678], ["O", "2a", 0.4585, 0.1536, 0.7963], ["O", "2a", 0.4355, 0.3602, 0.5194], ["O", "2a", 0.5693, 0.0947, 0.213], ["O", "2a", 0.6949, 0.3773, 0.919], ["O", "2a", 0.7256, 0.1587, 0.644], ["O", "2a", 0.7045, 0.1134, 0.0509], ["O", "2a", 0.8119, 0.4537, 0.6702], ["O", "2a", 0.8685, 0.0194, 0.3856], ["O", "2a", 0.9178, 0.3097, 0.5186], ["O", "2a", 1.0065, 0.3567, 0.3153]], "relaxed_in": "r²SCAN+U (U = 2.5 eV on Fe)", "starting_structure": "a calculated one from the Materials Project"}, "ground_state": {"method": "r²SCAN+U", "program": "dft", "energy_above_hull_meV_per_atom": 28}, "notes_on_the_results": {"notes": ["By their coarse meshes of k-points, the list's energies can be several meV off.", "The crystal's relaxation moved far from the starting structure.", "The magnetic order is undecided, since the lowest states are too close to rank with confidence. One of them has opposed spins and no net moment, and the values are for another. Spins are opposed in all of the Fe1–Fe2 pairs at 3.64 Å and in all at 4.81 Å.", "No state is clearly lower than this one, of those found from 18 collinear starts. The list's distances and energies, per Fe, are from rougher runs with fewer k-points, on the structure relaxed from parallel spins. With the full k-points, and relaxed only where that promised a gain, this state lies 5.0 meV per Fe below parallel spins. Relaxing this order promised next to no gain, so its structure is the one to which the parallel start relaxed. The list leaves out further states, from −4.6 up.", "The electrons with a U may settle in several states, and this is the lowest that a search found in this cell."]}}